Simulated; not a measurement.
{"formula": "LuAlSi", "space_group": "Cmcm", "property": "Seebeck coefficient against doping and temperature", "of": {"carriers": "holes"}, "method": {"name": "Boltzmann equation at a constant relaxation time, on HSE06's bands with spin–orbit coupling, as our own script fitted them to its levels and r²SCAN's", "program": "The DFT code and BoltzTraP2 26.3.1", "known_error": "In our tests on five undoped semimetals at 300 K, it had the wrong sign in two, and missed the measured coefficients by 8 to 79 μV/K, while it gave another, Fe₂VAl, a false gap of about 1 eV. In later tests with the DFT code on ScAs and WSi₂, whose bands overlap by over 1 eV, it had the right signs, and missed their small coefficients by up to 7 μV/K. Our only test on a doped crystal whose bands overlap by over 0.1 eV in r²SCAN was Cu₃SbSe₄, which is really a semiconductor, and there it missed measured coefficients by up to 370 μV/K."}, "notes": ["Each mass is that of one parabolic band with as many holes and the same conductivity or Seebeck coefficient. Those are of the holes alone, and count the undoped crystal's own among them.", "The values without an axis are for grains of all orientations side by side.", "While one sign of carrier conducts, the coefficient depends on how the relaxation time changes with energy, and not on its length. The second set of values has scattering in proportion to the density of states, which in doped crystals missed measurements by more, nearly always falling short, and sometimes had the wrong sign. Among undoped semimetals it had the measured sign in CoSi, NbP, NbAs, TaAs and ScAs, but on r²SCAN's bands not in Fe₂VAl.", "Doping only moves the Fermi level in the static crystal's bands, which is crude at 10²¹ per cm³. Phonon drag and polarons are left out, and whether the crystal can be so doped or so heated isn't calculated."], "caution": "Some of these results are doubtful; see the notes after them.", "structure": {"cell": {"a": 3.941, "b": 9.996, "c": 5.586}, "sites": [["Lu", "4c", 0, 0.305, 0.25], ["Al", "4a", 0, 0, 0], ["Si", "4c", 0, 0.6019, 0.25]], "relaxed_in": "r²SCAN", "starting_structure": "a calculated one from the Materials Project"}, "values": {"seebeck_coefficient_microvolt_per_K": null}, "ground_state": {"method": "r²SCAN", "program": "dft", "energy_above_hull_meV_per_atom": 0, "magnetic_order": "none"}, "notes_on_the_results": {"notes": ["The interpolation misses further points by about 22 meV, which is more than our check allows. So the figures are only a guide, and aren't counted as this crystal's values.", "The bands are r²SCAN's, corrected by a fit to HSE06's own levels at 85 k-points. Near the edges the fit misses a point that is left out of it by about 18 meV, on average.", "The bands have an overlap of 2.00 eV, against an overlap of 1.70 eV in r²SCAN with spin–orbit coupling. A narrow gap or an overlap can change much with the method, and these results with it.", "Within 0.3 eV of their top, the valence bands have maxima at a point near k = (0, 0.71, 0.14) (4 valleys) and at a point near k = (0.02, 1, 0.15) (2 valleys, 0.03 eV lower). Here k is in the reciprocal axes of the conventional cell. Valleys with a barrier of under 15 meV between them count as one.", "BoltzTraP2 interpolated the bands from 737 k-points that symmetry leaves distinct, and misses further points in and around the overlap by about 22 meV.", "If the real crystal has a gap, even HSE06 may leave it too narrow or closed, since the structure was relaxed without one, which can move the bonds that set it.", "The undoped crystal's own electrons and holes change the coefficient by 10 μV/K or more up to 10²¹ per cm³ at 300 K, up to 10²¹ at 600 K and up to 10²¹ at 900 K, and the second set's often at heavier doping and lower temperature too. Those values hang on the overlap, and on giving electrons and holes the same relaxation time.", "The undoped values hang on the overlap, and the coefficient above all on the assumption that electrons and holes have the same relaxation time.", "The highest power factor is sought among the dopings of 10¹⁷ to 10²¹ per cm³ that give the coefficient the carriers' own sign, and leave the Fermi level within 0.5 eV of the overlap. At 300, 600 and 900 K it is still rising at one of those limits. At 300, 600 and 900 K its coefficient is under 100 μV/K in size, so the carriers' own conduction of heat would leave a poor thermoelectric."]}, "run_times": {"this_property": ["r²SCAN+SOC single point with band energies, 10 runs (6 atoms, 540 k-points): from 10 s (bands at 17 k-points) to 23 s (bands at 130 k-points) on 16 vCPUs (AMD EPYC), summing to 2.8 min.", "Gaussian-process model of a hybrid's correction to the bands, 4 runs: 1 to 2 s each on 4 vCPUs (Intel Xeon), summing to 6 s.", "HSE06+SOC single point with band energies, 3 runs (6 atoms, 48 k-points, light settings): from 41 s to 55 s (both of those: bands at 20 k-points) on 16 vCPUs (AMD EPYC), summing to 2.5 min.", "BoltzTraP2, band interpolation and Boltzmann transport (6 atoms, 10 bands, 737 irreducible k-points): 40 s on 4 vCPUs (Intel Xeon).", "BoltzTraP2, band interpolation and search for valleys (6 atoms, 10 bands, 737 irreducible k-points): 33 s on 4 vCPUs (Intel Xeon).", "Together these used 89 vCPU-minutes."]}}